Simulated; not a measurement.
{"fragment": "H", "formula": "H", "covered_by": "Cl*, 8 in the cell, or 8.5 a nm²", "face": "NiAl(110)", "about": "Part of a network of reactions for the thermal atomic layer deposition of NiAl on itself. The slab was cut from the crystal at rev-vdW-DF2's lattice (a = 2.881 Å), and is 6.2 Å thick, with its lowest 50% of atoms held and Al and Ni outermost. In rev-vdW-DF2 it had the lowest surface energy of 8 endings of 5 low-index faces that aren't polar, each in its smallest cell, at chemical potentials midway between those of the film's equilibria with its two neighbouring solids. In rev-vdW-DF2's tests of this slab with Cl, CO and an adatom, a finer k-mesh than the energies' moved an energy of adsorption by up to 0.02 eV (1.2%), a wider cell (where the site was the same) by 0.01 eV (1.1%), and more held layers by 0.04 eV (2.9%), where the percentages are of those energies' mean size.", "method": "Plane-wave PAW DFT in our DFT code. rev-vdW-DF2 made the structures and vibrations, from starts that learned potentials proposed, and r²SCAN+rVV10, optB88-vdW and RPBE are single points on those structures. optB88-vdW is close kin to rev-vdW-DF2, so their agreement shows little. RPBE has no dispersion, so it binds large fragments too weakly, to the slab and to each other. A star marks what is adsorbed. Energies are electronic, with no zero-point energy unless they say so. PET-MAD ran with D3 dispersion. The slab is Al32Ni32, with its lowest 32 atoms held, in a cell of 0.94 nm² by 22.5 Å, with a dipole correction. Its k-mesh is 2×2 shifted for structures and 3×3 for energies, which are extrapolated from a Gaussian smearing of 0.2 eV. Each energy had a search for lower electronic states. rev-vdW-DF2's also tested for a magnet, and the other methods have spin only where it found one. In a bond or a structure the slab's atoms are marked (s) and the layer's (l), and z is from the slab's highest atom under the layer alone. Atoms count as bonded within 1.22 times the sum of their covalent radii plus 0.1 Å, and hollows of different stacking aren't told apart. Wavenumbers are with the slab held still, so by the reduced mass the stretch of a bond to one of its atoms is too low, by up to about half where that atom is much the lighter. The layer is held still too, so the stretch of a heavy atom's bond to one of its light atoms can be several times too low. The layer's copies are spectators, and whatever the equation names is added to them. Every structure has that same count, which stay whole on the slab but are arranged anew, and its energy is taken against the layer alone, as its own search arranged it, which needn't be the lowest way. What is added can squeeze the spectators into the rest of a small cell, which can cost more than on a wide face at this coverage. Only a metal atom that is added, bare or in a complex, may bond to spectators, and not if one of its ligands is their like. Any other bond to one counts as another species, and so as another step. Whether such a layer would form, or last at a process's temperature, isn't tested here.", "the_layer_alone_in_rev-vdW-DF2": {"copies_by_their_bonds": {"Cl to 2 Al and 1 Ni": 8}}, "known_errors": ["Against 9 binding energies of H, O and small molecules on Ru, Rh and Ir, derived from measurements, the mean absolute error was 0.33 eV (29% of the mean size) in rev-vdW-DF2, 0.49 (43%) in r²SCAN+rVV10, 0.33 (29%) in optB88-vdW and 0.29 (25%) in RPBE. In rev-vdW-DF2, all of them were too strong. RPBE's error is mostly that of NH₃ and two alkanes, which it binds too weakly or not at all. In rev-vdW-DF2, 7 differences between them of over 0.2 eV (0.61 on average) were 25% off, and 100% had the right sign. So rev-vdW-DF2 missed our pass mark (0.2 eV and 25%, with differences under 50% off and 85% right in sign). Trends between faces are barely tested. No measured case had a halogen, a precursor or a large ligand, or was on Mo or a compound.", "That check is of clean faces. Among spectators only two values were checked, water's binding among O on Ru and CO's barrier to burning among O on Rh (with 0.44 of a layer, against the measured 0.5), and the mean absolute error was 0.18 eV (20% of the mean size) in rev-vdW-DF2, 0.33 (37%) in r²SCAN+rVV10, 0.18 (21%) in optB88-vdW and 0.27 (30%) in RPBE. These are too few for a pass.", "A lower arrangement may exist. A fragment that is no step's reactant has seldom had such a start.", "Of 161 random states and tops on covered faces, a search twice as long from another seed found one lower by over 0.1 eV for 29 (18%), by 1.12 eV at most, and only a higher one for 25. It found one for 1 of the 2 that had none.", "In 14 random cases with no spin in the narrower cells, VASP's r²SCAN+rVV10 gave the saddles' heights over their two ends within 0.008 eV of this program's on average (1.0% of their mean size), and 0.04 eV at worst."], "search": "The learned potential PET-MAD relaxed 56 starts, and then 32 changes to the lowest. Another learned potential relaxed the lowest again. DFT relaxed 5 of the proposed structures.", "reaction": "0.5 H2(g) → H*", "its_energy_eV": {"covered": {"rev-vdW-DF2": 0.24, "r²SCAN+rVV10": 0.2, "optB88-vdW": 0.26, "RPBE": 0.4, "range": "0.20 eV, 73% of their mean size (0.06 eV without RPBE)", "signs": "agree"}, "clean": {"rev-vdW-DF2": -0.31, "r²SCAN+rVV10": -0.45, "optB88-vdW": -0.25, "RPBE": -0.18}}, "rise_from_the_clean_face_eV": {"rev-vdW-DF2": 0.55, "r²SCAN+rVV10": 0.65, "optB88-vdW": 0.51, "RPBE": 0.57, "range": "0.14 eV, 25% of their mean size (0.14 eV without RPBE)", "signs": "agree"}, "in_rev-vdW-DF2": {"bonded": "H to 1 Al and 2 Ni", "bonded_on_the_clean_face": "H to 1 Al and 2 Ni", "bonds_to_the_slab_Å": {"H1–Ni(s)": [1.62, 1.67], "H1–Al(s)": [1.9]}, "bader_charge_e": -0.42, "work_function_eV": {"the_layer_alone": 5.05, "with_it": 5.19}, "wavenumbers_cm-1": "680 1118 1396", "to_the_nearest_spectators_Å": ["H1–Cl(l) 2.61", "H1–Cl(l) 2.74", "H1–Cl(l) 3.15"], "structure_Å": "H1 0.00 0.00 0.60; Al(s) -1.48 0.98 -0.07; Ni(s) 1.00 0.87 -0.33; Ni(s) -0.51 -1.34 -0.27; Cl(l) -1.92 -1.12 1.96; Cl(l) 2.38 0.17 1.93; Cl(l) -1.39 2.57 1.75"}, "run_times": ["a search for a fragment's layers with the learned potential PET-MAD (80 atoms): 1,263 s on 16 vCPUs (AMD EPYC).", "anneals by molecular dynamics, and relaxations with a learned potential, and not DFT (72 atoms): 141 s on one shared H100.", "relaxations with a learned potential, and not DFT, 2 runs (72 to 73 atoms): 2 s each on one shared H100.", "rev-vdW-DF2 relaxation of a slab in our DFT code, 9 runs (72 to 73 atoms): 34 to 162 s each on 16 vCPUs (AMD EPYC, Intel Xeon).", "rev-vdW-DF2 single point on a slab in our DFT code, with a search for lower electronic states, 3 runs (72 to 73 atoms): 30 to 162 s each on 16 vCPUs (AMD EPYC, Intel Xeon).", "a search for a fragment's poses with the learned potential PET-MAD (65 atoms): 31 s on 16 vCPUs (AMD EPYC).", "a search for a fragment's poses among spectators with the learned potential PET-MAD (73 atoms): 165 s on 16 vCPUs (AMD EPYC).", "r²SCAN+rVV10 single point on a slab in our DFT code, with a search for lower electronic states, 2 runs (72 to 73 atoms): 95 to 124 s each on 16 vCPUs (AMD EPYC).", "optB88-vdW single point on a slab in our DFT code, with a search for lower electronic states, 2 runs (72 to 73 atoms): 41 to 42 s each on 16 vCPUs (AMD EPYC).", "RPBE single point on a slab in our DFT code, with a search for lower electronic states, 2 runs (72 to 73 atoms): 24 to 26 s each on 16 vCPUs (AMD EPYC).", "rev-vdW-DF2 force constants of an adsorbate by finite differences in our DFT code (73 atoms): 125 s on 16 vCPUs (Intel Xeon)."]}